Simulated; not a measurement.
{"formula": "Ba3PdP4", "space_group": "Immm", "property": "electric field gradients and quadrupole couplings", "method": {"name": "r²SCAN+rVV10", "program": "dft", "known_error": "In our tests on 74 crystals, 83 quadrupole couplings of various elements lay typically 10% from the measured ones, and within 25% four times in five, though small ones can be far off."}, "notes": ["The gradients are for atoms at rest. Vzz is the tensor's principal value of largest size. A coupling is the size of eQVzz/h, for the isotope's tabulated quadrupole moment Q (Stone, IAEA, INDC(NDS)-0833, 2021). A site's number counts its element's sites in the structure's order."], "caution": "Some of these results are doubtful; see the notes after them.", "values": {"sites": {"Ba1": {"Vzz_1e21_V_per_m2": -9.92, "asymmetry": 0.63, "Vzz_axis": "along a", "isotope": "137Ba", "quadrupole_coupling_size_MHz": 56.6, "highest_NQR_line_MHz": 30.1}, "Ba2": {"Vzz_1e21_V_per_m2": -3.56, "asymmetry": 0.88, "Vzz_axis": "along a", "isotope": "137Ba", "quadrupole_coupling_size_MHz": 20.3, "highest_NQR_line_MHz": 11.4}, "Pd": {"Vzz_1e21_V_per_m2": null}, "P": {"Vzz_1e21_V_per_m2": 8.6, "asymmetry": 0.67}}}, "structure": {"cell": {"a": 5.023, "b": 5.484, "c": 15.839}, "sites": [["Ba", "2a", 0, 0, 0], ["Ba", "4j", 0.5, 0, 0.3097], ["Pd", "2c", 0.5, 0.5, 0], ["P", "8l", 0, 0.2961, 0.3859]], "relaxed_in": "r²SCAN+rVV10", "starting_structure": "a calculated one from the Alexandria database"}, "ground_state": {"method": "r²SCAN+rVV10", "program": "dft", "energy_above_hull_meV_per_atom": 72, "magnetic_order": "none"}, "notes_on_the_results": {"notes": ["In 10²¹ V/m², Vzz comes out as −2.95 (asymmetry 0.22) at Pd. That isn't given as a value, since it's what is left of large parts that cancel, on which our codes have disagreed.", "At P, a coarser mesh of k-points may change the gradient by up to a quarter, or by 0.04 × 10²¹ V/m² where it is small.", "Where the asymmetry is near 1, Vzz's sign and axis say little."]}, "run_times": {"this_property": ["r²SCAN+rVV10 single point with electric field gradients, 2 runs (8 atoms): 12 s (972 k-points) and 17 s (1,920 k-points) on 16 vCPUs (AMD EPYC)."]}}